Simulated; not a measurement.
{"formula": "CuAlTe1.25S0.75", "space_group": "I-42d", "property": "random alloy", "of": {"alloy": "CuAl(Te1-xSx)2", "x": 0.375}, "method": {"name": "r²SCAN+rVV10 on a special quasirandom cell of 96 atoms, at 0 K and without the entropy of mixing; the gap is HSE06's without spin–orbit coupling, self-consistent on one k-point, plus what a dense mesh adds in the end members, and with degenerate band edges averaged", "program": "The DFT code, and icet 4.0 for the arrangement", "known_error": "In our tests on 14 alloys of tetrahedral semiconductors, the gap (with spin–orbit coupling, where that was calculated) was on average 0.2 eV narrower than the measured one (mostly at low temperature); and outside the nitrides the bowing was on average 0.1 eV off, and usually too small."}, "notes": ["A point with no name holds a band edge of an end member, and in the alloy may lie on a valley's slope.", "The distances are means over each shared site's 4 nearest atoms.", "The formation energy is relative to fcc Cu, fcc Al, trigonal Te and orthorhombic S₈.", "Coordinates of k are in the reciprocal axes of the conventional cell."], "values": {"band_gap_eV": 2.03, "band_gap_with_spin_orbit_eV": 1.94, "gap_type": "direct", "valence_top_at": "Γ", "conduction_bottom_at": "Γ", "gaps_to_the_conduction_edge_at_other_points_eV": {"near k = (0.06, 0, 1)": 2.32}, "bowing_at_this_x_eV": 2.39, "end_members_gaps_in_this_structure_eV": {"CuAlTe2": 2.27, "CuAlS2": 3.14}, "mixing_energy_meV_per_atom": 53.2, "interaction_parameter_eV_per_shared_site": 0.454, "formation_energy_eV_per_atom": -0.559, "density_g_per_cm3": 4.86, "volume_Å3_per_atom": 23.4, "volume_above_vegards_law_percent": -0.2, "mean_nearest_neighbour_distances_Å": {"Cu–Te": 2.57, "Cu–S": 2.34, "Al–Te": 2.6, "Al–S": 2.31}}, "structure": {"cell": {"a": 5.736, "c": 11.378}, "sites": [["Cu", "4a", 0, 0, 0], ["Al", "4b", 0, 0, 0.5], [{"Te": 0.625, "S": 0.375}, "8d", 0.247, 0.25, 0.125]], "relaxed_in": "r²SCAN+rVV10", "starting_structure": "one between the relaxed CuAlTe2 and CuAlS2, both begun in the structure of CuAlTe2, which is a calculated one from the Materials Project"}, "ground_state": {"method": "r²SCAN+rVV10", "program": "dft", "energy_above_hull_meV_per_atom": 53}, "notes_on_the_results": {"notes": ["The gap with spin–orbit coupling is HSE06's, less the 0.09 eV that the coupling takes from r²SCAN+rVV10's gap in this cell.", "The structure is the supercell's average, in CuAlTe2's symmetry, and the atoms lie up to 0.43 Å from its sites. A learned potential took the relaxation's first steps, and DFT finished it."]}, "run_times": {"this_property": ["r²SCAN+rVV10 single point, 4 runs (8 atoms): from 4 s (32 k-points) to 13 s (96 k-points) on 4 vCPUs (AMD EPYC), summing to 31 s.", "r²SCAN+rVV10 relaxation (8 atoms, 75 k-points, 5 steps): 21 s on 4 vCPUs (AMD EPYC).", "r²SCAN+rVV10 single point with band energies, 3 runs (8 atoms): from 8 s (75 k-points, bands at 30 k-points) to 10 s (75 k-points, bands at 49 k-points) on 4 vCPUs (AMD EPYC), summing to 26 s.", "r²SCAN+rVV10+SOC single point with band energies, 2 runs (8 atoms): 22 s (12 k-points, bands at 3 k-points) and 31 s (32 k-points, bands at 9 k-points) on 4 vCPUs (AMD EPYC).", "r²SCAN+rVV10+SOC single point with band energies (8 atoms, 32 k-points, with a search for the band edges over many further k-points): 13 s on 16 vCPUs (AMD EPYC).", "The learned potential PET-MAD, first guess at the structure, which DFT may not use (8 atoms): 13 s on 4 vCPUs (AMD EPYC).", "r²SCAN+rVV10 single point, 3 runs (8 atoms): from 9 s (75 k-points, spin-polarised) to 9 s (96 k-points) on 4 vCPUs (AMD EPYC), summing to 27 s.", "r²SCAN+rVV10 relaxation (8 atoms, 75 k-points, 5 steps): 11 s on 4 vCPUs (AMD EPYC).", "r²SCAN+rVV10 relaxation (96 atoms, 2×2×2 k-mesh, 5 steps): 1.7 min on 16 vCPUs (AMD EPYC).", "r²SCAN+rVV10 single point with band energies, 3 runs (8 atoms): from 7 s (75 k-points, bands at 11 k-points) to 12 s (75 k-points, bands at 61 k-points) on 4 vCPUs (AMD EPYC), summing to 26 s.", "r²SCAN+rVV10 single point with band energies (96 atoms, 1 k-point, bands at 5 k-points): 57 s on 16 vCPUs (AMD EPYC).", "The learned potential PET-MAD, relaxations of the shaken end members, with the choice of their supercell (96 atoms): 69 s on 4 vCPUs (AMD EPYC).", "HSE06 single point with band energies, 2 runs (8 atoms, bands at 3 k-points): 37 s (12 k-points) and 43 s (75 k-points) on 16 vCPUs (AMD EPYC).", "HSE06 single point with band energies, 2 runs (8 atoms, bands at 3 k-points): 11 s (12 k-points) and 13 s (75 k-points) on 16 vCPUs (AMD EPYC).", "icet and the learned potential PET-MAD, search for a special quasirandom structure, and its relaxation to start DFT from (96 atoms): 72 s on 4 vCPUs (AMD EPYC).", "r²SCAN+rVV10+SOC single point with band energies (8 atoms, 12 k-points, bands at 3 k-points): 13 s on 4 vCPUs (AMD EPYC).", "r²SCAN+rVV10+SOC single point with band energies (96 atoms, 1 k-point, bands at 1 k-point): 81 s on 16 vCPUs (AMD EPYC).", "HSE06 single point with unfolded bands (96 atoms, 1 k-point, bands at 2 k-points): 22 min on 32 vCPUs (AMD EPYC).", "Together these used 14 vCPU-hours.", "Of these, the runs added for a random alloy's supercell (methods run: r²SCAN+rVV10, a learned potential, HSE06, r²SCAN+rVV10+SOC) used 13 vCPU-hours.", "A calculation may also rest on runs that weren't added for it.", "Its runs, timed or not, include those on its pure end members."]}}